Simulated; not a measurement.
{"formula": "CaBi2(O2)(PO4)2", "space_group": "Fdd2", "property": "refractive index and optical absorption", "method": {"name": "r²SCAN by independent particles, moved to HSE06's gap, without excitons, local fields, phonons or spin–orbit coupling", "program": "dft", "known_error": "In our tests on 54 crystals with direct gaps over 1.2 eV, it missed the refractive index measured below the gap by 3% on average, while Abbe numbers were about a quarter too high, and absorption near the edge was often only half the measured."}, "notes": ["If p, d or f levels of Bi form a band edge, spin–orbit coupling mixes them, which can shrink the spread between polarisations.", "The onsets share the error of HSE06's gap. In our tests on 56 compounds of Tl, Pb or Bi, HSE06 without spin–orbit coupling missed the measured gap by 0.5 eV on average, and was usually too wide.", "The remaining notes are on the crystal's structure and ground state.", "The gap in r²SCAN is typically 20 to 30% too narrow, by our tests.", "With spin–orbit coupling a gap in r²SCAN is usually too narrow, so it needn't be nearer the real one than the gap without."], "caution": "Some of these results are doubtful; see the notes after them.", "values": {"refractive_index_at_long_wavelengths": 1.91, "electronic_permittivity": 3.64, "refractive_index_at_589_nm": 1.97, "refractive_index_at_589_nm_by_polarisation": {"along a": 2.01, "along b": 1.97, "along c": 1.92}, "birefringence_at_long_wavelengths": 0.056, "birefringence_at_589_nm": 0.087, "abbe_number": 17, "onset_of_direct_absorption_at_1_per_μm_eV": 3.12, "onset_above_band_gap_eV": 0.01, "onset_of_direct_absorption_at_10_per_μm_eV": 3.61, "direct_absorption_at_589_nm_per_μm": 0, "efficiency_of_an_ideal_solar_cell_0.5_μm_thick_by_direct_absorption_percent": 3.3}, "structure": {"cell": {"a": 13.73, "b": 15.529, "c": 8.066}, "sites": [["Ca", "8a", 0, 0, 0], ["Bi", "16b", 0.1198, 0.1256, 0.5861], ["P", "16b", 0.0143, 0.3047, 0.4495], ["O", "16b", -0.0036, 0.4535, 0.9493], ["O", "16b", 0.0128, 0.1231, 0.8272], ["O", "16b", 0.0266, 0.3507, 0.6186], ["O", "16b", 0.0693, 0.2622, 0.9673], ["O", "16b", 0.1072, 0.2567, 0.3993]], "relaxed_in": "r²SCAN", "starting_structure": "a calculated one from the Alexandria database"}, "ground_state": {"method": "r²SCAN", "program": "dft", "energy_above_hull_meV_per_atom": 125, "magnetic_order": "none"}, "notes_on_the_results": {"notes": ["Every transition is moved up by 0.91 eV, which makes the least direct gap 3.10 eV, as in HSE06. That is also its band gap.", "The transition across r²SCAN's least direct gap, at Γ, is allowed: its Kane energy 2|p|²/m is 1.24 eV, as a mean over polarisations (3.7 along a, 0.00 along b and 0.00 along c).", "Some polarisation reaches 1 per μm at 3.10 eV, and at 4.03 eV all of them do, a spread of 0.93 eV. By axis, it is first reached at 3.10 eV along a, 4.03 eV along b and 3.30 eV along c.", "Up to 10 eV, the mean ε₂, smoothed by 0.1 eV, has peaks of 1.5 at 3.8 eV and 3.8 at 7.5 eV.", "Sunlight (AM1.5G) offers 1.3 mA/cm² above the band gap of 3.10 eV, of which a film 500 nm thick on a mirror, with no reflection at its front, absorbs 1.3. With only the radiative loss of a perfect absorber with that gap, a film's efficiency would be 3.3%.", "Spin–orbit coupling, which is left out, narrows the least direct gap by 0.52 eV, and may move the onsets by as much. The Abbe number would be lower, with the edge so near to blue light. A solar cell's efficiency could be far from this one."]}, "run_times": {"this_property": ["HSE06 single point with band energies (30 atoms, 3×3×3 k-mesh, bands at 2 k-points): 44 s on 16 vCPUs (AMD EPYC).", "r²SCAN single point with independent-particle optics (30 atoms, 45 k-points, 212 bands, k·p interpolation between the k-points): 1.9 min on 4 vCPUs (AMD EPYC).", "r²SCAN single point with independent-particle optics (30 atoms, 45 k-points, 1 k-point for the optics, 53 empty bands): 45 s on 4 vCPUs (AMD EPYC).", "Together these used 22 vCPU-minutes."]}}